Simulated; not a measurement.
{"formula": "CoTi(PO4)2", "space_group": "P1", "property": "orbital make-up of the electronic states", "method": {"name": "r²SCAN+U (U = 2.3 eV on Co and 1.4 eV on Ti), with Löwdin's projections of the states", "program": "our DFT code", "known_error": "In our tests on eleven compounds of Cr to Ni, VASP's U, which acts on other orbitals than our DFT code's, gave the d states 1 to 9 points more of the valence edge, in one made the lowest empty state another band's, and moved the d states' centre up by up to 0.4 eV and the anion's p down by up to 0.6 in the five where those were compared, while another choice of orbitals often changes a share by 10 to 60% of itself."}, "notes": ["Our DFT code projects the states on free atoms' orbitals, made orthogonal by Löwdin's method, and our own script averages over energy, so counts and shares are approximate.", "A shell's centre is the mean energy of the middle 80% of its filled states, over all its element's atoms, and its marks are the means around their 10% and 90% points. Its count includes its share of the bonds, so a formally empty shell has one too.", "What a shell has below the lowest energy that is counted, as in the 2s bands of N, O and F, is left out, so its count can be short.", "Energies are from the valence-band top, and states are counted down to −12 eV. A shell may have gaps between its marks, so its centre is a mean and needn't be a level. Weight in a distant band can pull a mark far out, and the centre too.", "The U lowers the filled states of the shell that it acts on and raises the empty ones, so these figures depend on its size.", "The shares of the highest filled and the lowest empty state are means over any states that are degenerate with them. Those within 0.3 eV can differ, since a flatter band nearby can outweigh that state.", "The rest of the states lies in shells that aren't named, such as most elements' outer s, or in no orbital, as between the atoms. Most metals' empty p shells aren't projected on, so their neighbours' counts and shares take in part of that weight.", "The remaining notes are on the crystal's structure and ground state.", "In our tests on oxides, the gap in r²SCAN with a U missed measured ones by 0.5 eV on average, and was about as often too wide as too narrow.", "r²SCAN+U can choose the wrong magnetic order, or give one to a crystal that really has none.", "With a U, an order of the d orbitals can distort a crystal far more than it really does."], "caution": "The crystal's structure or ground state is in some doubt; see the notes after the results.", "structure": {"cell": {"a": 8.444, "b": 8.447, "c": 8.456, "alpha": 60.84, "beta": 60.92, "gamma": 60.99}, "sites": [["Co", "1a", 0, 0, 0], ["Co", "1a", 0.1379, 0.1357, 0.1435], ["Co", "1a", 0.4976, 0.4983, 0.5022], ["Ti", "1a", 0.352, 0.3504, 0.3541], ["Ti", "1a", 0.6425, 0.6416, 0.6455], ["Ti", "1a", 0.8555, 0.8529, 0.8571], ["P", "1a", 0.0437, 0.7431, 0.457], ["P", "1a", 0.2446, 0.5403, 0.953], ["P", "1a", 0.4551, 0.0416, 0.7476], ["P", "1a", 0.542, 0.9498, 0.2463], ["P", "1a", 0.7444, 0.4529, 0.0467], ["P", "1a", 0.9494, 0.2437, 0.5439], ["O", "1a", 0.0431, 0.8989, 0.2655], ["O", "1a", 0.0847, 0.7391, 0.9443], ["O", "1a", 0.1153, 0.309, 0.4958], ["O", "1a", 0.1854, 0.3874, 0.9809], ["O", "1a", 0.2415, 0.5832, 0.4436], ["O", "1a", 0.2637, 0.0396, 0.9042], ["O", "1a", 0.31, 0.4926, 0.1185], ["O", "1a", 0.39, 0.9784, 0.1852], ["O", "1a", 0.4069, 0.571, 0.7559], ["O", "1a", 0.441, 0.2396, 0.5878], ["O", "1a", 0.4937, 0.1148, 0.3127], ["O", "1a", 0.5184, 0.8875, 0.6628], ["O", "1a", 0.5702, 0.7524, 0.4091], ["O", "1a", 0.5839, 0.439, 0.2436], ["O", "1a", 0.6178, 0.9963, 0.8138], ["O", "1a", 0.6614, 0.5164, 0.891], ["O", "1a", 0.7407, 0.9417, 0.0864], ["O", "1a", 0.752, 0.4052, 0.5746], ["O", "1a", 0.8113, 0.6148, 0.0023], ["O", "1a", 0.8891, 0.6585, 0.52], ["O", "1a", 0.8999, 0.2607, 0.0469], ["O", "1a", 0.9423, 0.0823, 0.7417], ["O", "1a", 0.9762, 0.1845, 0.3915], ["O", "1a", 0.9986, 0.8087, 0.6199]], "relaxed_in": "r²SCAN+U (U = 2.3 eV on Co and 1.4 eV on Ti)", "starting_structure": "a calculated one from the Materials Project"}, "values": {"filled_shells": {"Co 3d": {"electrons_per_atom": 7.1, "centre_eV": -3.37, "lower_mark_eV": -6.3, "upper_mark_eV": -0.8}, "Ti 3d": {"electrons_per_atom": 1.9, "centre_eV": -5.51, "lower_mark_eV": -8.8, "upper_mark_eV": -2.7}, "P 3p": {"electrons_per_atom": 1.0, "centre_eV": -6.66, "lower_mark_eV": -8.0, "upper_mark_eV": -3.6}, "O 2p": {"electrons_per_atom": 5.0, "centre_eV": -4.45, "lower_mark_eV": -8.1, "upper_mark_eV": -1.9}}, "shares_within_0.3_eV_of_the_valence_band_top_percent": {"Co 3d": 82, "O 2p": 14, "Ti 3d": 1, "P 3p": 1, "the rest": 2}, "shares_within_0.3_eV_of_the_conduction_band_bottom_percent": {"Ti 3d": 81, "O 2p": 11, "P 3p": 2, "Co 3d": 2, "the rest": 4}, "shares_of_the_highest_filled_state_percent": {"Co 3d": 78, "O 2p": 18, "P 3p": 1, "Ti 3d": 1, "the rest": 2}, "shares_of_the_lowest_empty_state_percent": {"Ti 3d": 85, "O 2p": 8, "P 3p": 1, "the rest": 6}, "other_spins_edge_below_the_valence_band_top_eV": 0.83, "other_spins_edge_above_the_conduction_band_bottom_eV": 0.0, "top_and_bottom_have_opposite_spins": false}, "ground_state": {"method": "r²SCAN+U", "program": "our DFT code", "energy_above_hull_meV_per_atom": 22, "magnetic_order": "ferrimagnetic", "kind_of_order_is_decided_in_this_method": false}, "notes_on_the_results": {"notes": ["The remaining notes are on the crystal's structure and ground state.", "The crystal's structure is within 0.1 Å of space group R3.", "The crystal's relaxation began in space group R3 with 36 atoms in the primitive cell, and didn't keep that symmetry.", "The magnetic order is undecided, since the lowest states are too close to rank with confidence.", "The electrons with a U may settle in several states, and this is the lowest that a search found in this cell."]}, "run_times": {"this_property": ["Our DFT code, r²SCAN+U single point with density of states (36 atoms, 4×4×4 k-mesh, 8×8×8 k-mesh for the density of states, spin-polarised): 19 min on 16 vCPUs (Intel Xeon)."]}}